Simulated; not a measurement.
{"formula": "NaRhO2", "space_group": "R-3m", "property": "lattice thermal conductivity", "of": {"temperature_K": 600}, "method": {"name": "the phonons' Boltzmann equation with three-phonon, four-phonon and isotope scattering, and wave-like tunnelling between branches, on forces from r²SCAN", "program": "The DFT code, phono3py 4.13 and FourPhonon 1.3, with our own scripts for the force constants", "known_error": "In our test of r²SCAN near 300 K on 44 crystals that are bonded in three dimensions, it lay typically 13% above single crystals' measured values and 50% above polycrystals', and one in ten was off by a factor of 2."}, "notes": ["The conductivity is a mean over directions, for the perfect lattice as it is at 0 K, whether or not that survives to this temperature.", "The force constants were fitted to the forces in 108 randomly displaced supercells, with Born charges found by perturbation theory with r²SCAN.", "The strongest bonds set the cubic forces' share, which says little of a loosely held atom.", "The carriers' medians are weighted by the heat that each mode carries, and that of the free path needn't be the product of the other two. These medians follow whichever modes still carry the heat, so more scattering can raise them.", "The carriers' speed along a direction is only its part that way, and the figures that name no direction are of the mean.", "Branches are counted from the lowest at each wavevector.", "The phonons' mesh has 3,249 wavevectors, and a listed mode's share of the heat is that of all its equivalent wavevectors together. The modes nearest Γ also stand for the longer waves that the mesh misses, so their shares, and those of the lowest frequencies, depend on the mesh. The four-phonon rates are sampled at random, so the lifetime and share of a mode that is scattered mostly that way can be far off.", "Tunnelling between branches is in the conductivity, and is left out of the shares of the heat and of the medians.", "The grains' walls are taken to scatter every phonon. The values by axis within one grain include tunnelling.", "The crystal is taken as perfectly ordered, and any mixing of its elements on one kind of site, as in a solid solution, would usually lower the conductivity, and greatly if their masses differ widely.", "Wavevectors q are in the reciprocal axes of the conventional cell.", "The remaining notes are on the crystal's structure and ground state.", "In our tests on compounds of Rh, Ir, Pd, Pt or Au with oxygen or a halogen, the gap in r²SCAN was typically 30 to 50% narrower than HSE06's, which may itself be too wide."], "structure": {"cell": {"a": 3.116, "c": 15.318}, "sites": [["Na", "3a", 0, 0, 0], ["Rh", "3b", 0, 0, 0.5], ["O", "6c", 0, 0, 0.2337]], "relaxed_in": "r²SCAN", "starting_structure": "a measured one from the Crystallography Open Database"}, "values": {"conductivity_W_per_m_K": 16, "conductivity_by_axis_W_per_m_K": {"a": 22, "b": 22, "c": 4.0}, "isotopically_pure_conductivity_W_per_m_K": 16, "conductivity_in_100_nm_grains_W_per_m_K": 12, "conductivity_by_axis_within_one_100_nm_grain_W_per_m_K": {"a": 17, "b": 17, "c": 2.6}, "frequency_below_which_heat_is_carried_in_100_nm_grains_cm-1": {"50%": 141, "90%": 249}, "percent_of_heat_by_the_lowest_three_branches_in_100_nm_grains": 86, "lattice_thermal_diffusivity_mm2_per_s": 4.5, "isochoric_heat_capacity_MJ_per_m3_K": 3.6, "heat_carriers": {"median_free_path_nm": 28, "median_speed_km_per_s": 3.8, "median_lifetime_ps": 7.0, "percent_of_heat_capacity_that_carries_half_the_heat": 3.6}, "heat_carriers_along_the_best_direction": {"median_speed_km_per_s": 3.2, "median_lifetime_ps": 6.8, "percent_of_heat_capacity_that_carries_half_the_heat": 2.2}, "heat_carriers_along_the_worst_direction": {"median_speed_km_per_s": 2.2, "median_lifetime_ps": 9.8, "percent_of_heat_capacity_that_carries_half_the_heat": 0.41}, "frequency_below_which_heat_is_carried_cm-1": {"50%": 135, "90%": 217}, "percent_of_heat_by_frequency_cm-1": {"0 to 50": 6, "50 to 100": 15, "100 to 150": 39, "150 to 200": 28, "200 to 250": 4, "250 to 300": 3, "over 300": 5}, "percent_of_heat_by_branch": {"1": 35, "2": 28, "3": 26, "4": 3, "5": 2, "6": 4, "7 to 12": 3}, "modes_that_carry_the_most_heat": [{"branch": 3, "at": "q = (2/19, 1/19, 0)", "equivalent_wavevectors": 12, "frequency_cm-1": 118, "speed_km_per_s": 7.0, "lifetime_ps": 12, "percent_of_heat": 1.5}, {"branch": 2, "at": "q = (1/19, 0, 1/3)", "equivalent_wavevectors": 6, "frequency_cm-1": 33, "speed_km_per_s": 3.5, "lifetime_ps": 67, "percent_of_heat": 1.5}, {"branch": 3, "at": "q = (1/19, 0, 0)", "equivalent_wavevectors": 6, "frequency_cm-1": 44, "speed_km_per_s": 6.9, "lifetime_ps": 15, "percent_of_heat": 1.3}, {"branch": 3, "at": "q = (1/19, 2/19, 1/3)", "equivalent_wavevectors": 12, "frequency_cm-1": 120, "speed_km_per_s": 6.7, "lifetime_ps": 11, "percent_of_heat": 1.3}, {"branch": 3, "at": "q = (0, 2/19, 1/3)", "equivalent_wavevectors": 6, "frequency_cm-1": 91, "speed_km_per_s": 6.4, "lifetime_ps": 15, "percent_of_heat": 0.9}, {"branch": 2, "at": "q = (2/19, 0, 1/3)", "equivalent_wavevectors": 6, "frequency_cm-1": 54, "speed_km_per_s": 3.9, "lifetime_ps": 41, "percent_of_heat": 0.9}, {"branch": 3, "at": "q = (2/19, 1/19, 1/3)", "equivalent_wavevectors": 12, "frequency_cm-1": 123, "speed_km_per_s": 6.6, "lifetime_ps": 7.3, "percent_of_heat": 0.8}, {"branch": 3, "at": "q = (0, 0, 1/3)", "equivalent_wavevectors": 2, "frequency_cm-1": 38, "speed_km_per_s": 5.1, "lifetime_ps": 34, "percent_of_heat": 0.7}], "heat_capacity_weighted_anharmonic_linewidth_percent_of_frequency": 2.5, "cubic_forces_at_classical_thermal_displacements_percent_of_harmonic": 22, "four_phonon_percent_of_heat_carrying_phonons_scattering": 22, "tunnelling_percent_of_conductivity": 2}, "ground_state": {"method": "r²SCAN", "program": "dft", "energy_above_hull_meV_per_atom": 0, "magnetic_order": "none"}, "notes_on_the_results": {"notes": ["The conductivity would be 35% higher without four-phonon scattering, and 2% lower in the relaxation-time approximation.", "Our own correction for the longest sound waves, which phono3py's mesh samples poorly, gives 3% of the conductivity.", "By the fitted force constants, the lowest optical mode at Γ is 184 cm⁻¹, moving the atoms mostly perpendicular to c, with 85% of its kinetic energy on Na and 15% on Rh; and the lowest mode of the waves that double the cell, at q = (0, 0, 3/2), is 74 cm⁻¹, moving the atoms mostly perpendicular to c, with 80% of its kinetic energy on Rh and 20% on O. A mode can be low because its atoms are heavy, so these shares needn't show which atom is held most loosely.", "A separate calculation of its harmonic spectrum, by frozen waves, found no imaginary mode at its own wavevectors."]}, "run_times": {"this_property": ["Drawing of randomly displaced supercells: 1 s on 4 vCPUs (AMD EPYC).", "r²SCAN single point, 108 runs: from 7 s (16 atoms, 3×3×3 k-mesh) to 20 s (32 atoms, 18 k-points) on 4 vCPUs (AMD EPYC), summing to 22 min.", "r²SCAN single point, 4 runs (32 atoms): from 11 s (48 k-points) to 15 s (60 k-points) on 16 vCPUs (AMD EPYC), summing to 53 s.", "r²SCAN DFPT permittivity and Born charges with their ground state (4 atoms, 432 k-points, further k-points of its own for the field's response): 11 s on 4 vCPUs (AMD EPYC).", "phono3py and FourPhonon, phonon Boltzmann transport with three-phonon scattering and randomly sampled four-phonon processes, after a fit of force constants to given forces (4 atoms, 3,249 three-phonon q-points): 2.1 min on 16 vCPUs (AMD EPYC).", "Together these used 2.3 vCPU-hours."]}}